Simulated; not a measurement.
{"formula": "Eu2Hf2O7", "space_group": "Fd-3m", "property": "orbital make-up of the electronic states", "method": {"name": "r²SCAN, with Löwdin's projections of the states", "program": "our DFT code", "known_error": "In our tests on 61 crystals, our DFT code and VASP agreed within 0.05 eV on a centre and 1 point on a share nine times in ten, but another choice of orbitals often changes a share by 10 to 60% of itself, and typically moves a centre by 0.1 eV, or by 0.3 for an early metal's d and 0.7 for a metal's p."}, "notes": ["Our DFT code projects the states on free atoms' orbitals, made orthogonal by Löwdin's method, and our own script averages over energy, so counts and shares are approximate.", "A shell's centre is the mean energy of the middle 80% of its filled states, over all its element's atoms, and its marks are the means around their 10% and 90% points. Its count includes its share of the bonds, so a formally empty shell has one too.", "What a shell has below the lowest energy that is counted, as in the 2s bands of N, O and F, is left out, so its count can be short.", "Energies are from the valence-band top, and states are counted down to −12 eV. A shell may have gaps between its marks, so its centre is a mean and needn't be a level. Weight in a distant band can pull a mark far out, and the centre too.", "The shares of the highest filled and the lowest empty state are means over any states that are degenerate with them. Those within 0.3 eV can differ, since a flatter band nearby can outweigh that state.", "The rest of the states lies in shells that aren't named, such as most elements' outer s, or in no orbital, as between the atoms. Most metals' empty p shells aren't projected on, so their neighbours' counts and shares take in part of that weight.", "The d shell of Eu is wide enough to take in part of the neighbours' states, so its weight in the filled states can be too high.", "These states are calculated without spin–orbit coupling, which would split Eu 4f and Hf 5d.", "The remaining notes are on the crystal's structure and ground state.", "r²SCAN puts Eu's filled 4f levels too high, which narrows the gap of a compound of divalent Eu or closes it, and its volume can be 5% too small. It also binds trivalent Eu too weakly, by about 0.6 eV for each Eu atom beyond its usual error, in our test against measurement.", "Beside the open 4f shell of trivalent Ce, Eu or Yb, the gap in r²SCAN usually opens at the 4f levels, and was 4 to 8 times too narrow in our tests on five oxides.", "r²SCAN can choose the wrong magnetic order, or give one to a crystal that really has none."], "caution": "The crystal's structure or ground state is in some doubt; see the notes after the results.", "structure": {"origin_choice": 2, "cell": {"a": 10.567}, "sites": [["Eu", "16c", 0, 0, 0], ["Hf", "16d", 0.5, 0.5, 0.5], ["O", "8a", 0.125, 0.125, 0.125], ["O", "48f", 0.4151, 0.125, 0.125]], "relaxed_in": "r²SCAN", "starting_structure": "a calculated one from the Materials Project"}, "values": {"filled_shells": {"Eu 5d": {"electrons_per_atom": 1.1, "centre_eV": -2.95, "lower_mark_eV": -4.1, "upper_mark_eV": -1.4}, "Eu 4f": {"electrons_per_atom": 6.2, "centre_eV": -1.04, "lower_mark_eV": -1.8, "upper_mark_eV": -0.4}, "Hf 5d": {"electrons_per_atom": 1.7, "centre_eV": -3.39, "lower_mark_eV": -4.3, "upper_mark_eV": -1.7}, "O 2p": {"electrons_per_atom": 4.9, "centre_eV": -2.35, "lower_mark_eV": -4.0, "upper_mark_eV": -0.8}}, "shares_within_0.3_eV_of_the_valence_band_top_percent": {"Eu 4f": 54, "O 2p": 41, "Eu 5d": 2, "Hf 5d": 1, "the rest": 2}, "shares_within_0.3_eV_of_the_conduction_band_bottom_percent": {"Eu 4f": 80, "O 2p": 17, "Eu 5d": 1, "the rest": 2}, "shares_of_the_highest_filled_state_percent": {"O 2p": 53, "Eu 4f": 45, "the rest": 2}, "shares_of_the_lowest_empty_state_percent": {"Eu 4f": 93, "O 2p": 4, "the rest": 3}, "other_spins_edge_below_the_valence_band_top_eV": 0.41, "other_spins_edge_above_the_conduction_band_bottom_eV": 3.53, "top_and_bottom_have_opposite_spins": false}, "ground_state": {"method": "r²SCAN", "program": "our DFT code", "energy_above_hull_meV_per_atom": 0, "magnetic_order": "ferromagnetic"}, "notes_on_the_results": {"notes": ["The remaining notes are on the crystal's structure and ground state.", "Its Eu has a moment of about 6 μB, which marks it as trivalent, or nearly so. The real trivalent ion has no moment in its ground state, since its orbital moment, which is left out here, cancels its spin. r²SCAN also puts its one empty majority-spin 4f level at or just above the Fermi level, which closes any real gap or makes it far too narrow."]}, "run_times": {"this_property": ["Our DFT code, r²SCAN single point with density of states (22 atoms, 5×5×5 k-mesh, 9×9×9 k-mesh for the density of states, spin-polarised): 41 s on 16 vCPUs (AMD EPYC)."]}}